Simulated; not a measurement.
{"formula": "TlGaAl2Cl8", "space_group": "P-3m1", "property": "refractive index and optical absorption", "method": {"name": "r²SCAN+rVV10 by independent particles, moved to HSE06's gap, without excitons, local fields, phonons or spin–orbit coupling", "program": "dft", "known_error": "In our tests on 54 crystals with direct gaps over 1.2 eV, it missed the refractive index measured below the gap by 3% on average, while Abbe numbers were about a quarter too high, and absorption near the edge was often only half the measured."}, "notes": ["If p, d or f levels of Tl form a band edge, spin–orbit coupling mixes them, which can brighten a weak or forbidden transition, though not one that parity forbids.", "The onsets rest on HSE06's gap, which is too narrow in such halides, and leave out excitons, which lower a real edge and so take back part of that error. In our tests on five, that gap lay from 1.5 eV under the measured edge of absorption to 0.3 above it.", "In our tests on five halides of Tl or Pb, HSE06's gap with the coupling was 0.4 to 1.0 eV narrower than the measured one.", "The remaining notes are on the crystal's structure and ground state.", "Without spin–orbit coupling, the gap in r²SCAN+rVV10 of a halide of Tl or Pb is typically about 10% too narrow."], "caution": "Some of these results are doubtful; see the notes after them.", "structure": {"cell": {"a": 7.055, "c": 9.366}, "sites": [["Tl", "1a", 0, 0, 0], ["Ga", "1b", 0, 0, 0.5], ["Al", "2d", "1/3", "2/3", 0.187], ["Cl", "2d", "1/3", "2/3", 0.9603], ["Cl", "6i", 0.1687, 0.8313, 0.2688]], "relaxed_in": "r²SCAN+rVV10", "starting_structure": "a calculated one from the Alexandria database"}, "values": {"refractive_index_at_long_wavelengths": 1.67, "electronic_permittivity": 2.79, "refractive_index_at_589_nm": 1.7, "refractive_index_at_589_nm_by_polarisation": {"across c": 1.68, "along c": 1.74}, "birefringence_at_long_wavelengths": 0.056, "birefringence_at_589_nm": 0.062, "abbe_number": 30, "onset_of_direct_absorption_at_1_per_μm_eV": 5.39, "onset_above_band_gap_eV": 0.18, "onset_of_direct_absorption_at_10_per_μm_eV": 5.6, "direct_absorption_at_589_nm_per_μm": 0, "efficiency_of_an_ideal_solar_cell_0.5_μm_thick_by_direct_absorption_percent": 0.0}, "ground_state": {"method": "r²SCAN+rVV10", "program": "dft", "energy_above_hull_meV_per_atom": 76, "magnetic_order": "none"}, "notes_on_the_results": {"notes": ["Every transition is moved up by 0.65 eV, which makes the least direct gap 5.39 eV, as in HSE06. The band gap in HSE06 is 5.21 eV, and without phonons nothing is absorbed between the two.", "The transition across r²SCAN+rVV10's least direct gap, at M, is weak: its Kane energy 2|p|²/m is 0.63 eV, as a mean over polarisations (0.69 across c and 0.50 along c). The first transition at that point whose mean Kane energy is 1 eV or more lies 0.76 eV higher.", "The polarisations' onsets lie close together: their spread, from where one reaches 1 per μm to where all do, is 0.01 eV.", "Up to 12 eV, the mean ε₂, smoothed by 0.1 eV, has 5 peaks, of which the lowest in energy and the most prominent are 3.4 at 6.5 eV, 3.6 at 7.1 eV, 3.1 at 10.0 eV and 3.2 at 10.9 eV.", "Spin–orbit coupling, which is left out, narrows the least direct gap by 0.13 eV, and may move the onsets by as much."]}, "run_times": {"this_property": ["HSE06 single point with band energies (12 atoms, 18 k-points, bands at 2 k-points): 9 s on 16 vCPUs (AMD EPYC).", "r²SCAN+rVV10 single point with independent-particle optics (12 atoms, 48 k-points, 114 bands, k·p interpolation between the k-points): 61 s on 4 vCPUs (Intel Xeon).", "r²SCAN+rVV10 single point with independent-particle optics (12 atoms, 48 k-points, 1 k-point for the optics, 38 empty bands): 26 s on 4 vCPUs (Intel Xeon).", "Together these used 8.2 vCPU-minutes."]}}